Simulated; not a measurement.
{"formula": "Sc2MnIn", "space_group": "P4/mmm", "property": "electric field gradients and quadrupole couplings", "method": {"name": "r²SCAN", "program": "dft", "known_error": "In our tests on 74 crystals, none a known magnet or with a U, 83 quadrupole couplings lay typically 10% from the measured ones, but small ones can be far off, and in four salts with nearly degenerate d orbitals Fe's Mössbauer splittings were mostly 1.6 to 3 times too large."}, "notes": ["The gradients are for atoms at rest. Vzz is the tensor's principal value of largest size. A coupling is the size of eQVzz/h, for the isotope's tabulated quadrupole moment Q (Stone, IAEA, INDC(NDS)-0833, 2021).", "Spin–orbit coupling is left out, which can move the gradients at and beside In. In our tests it moved some heavy elements' by next to nothing, and Bi's in Bi₂Se₃ by over half.", "The gradients are those of the magnetic state, whose order, uneven filling of the orbitals or slight distortion can give a site a gradient or an asymmetry that the structure's symmetry forbids. Where it makes a site's atoms differ, the largest is given. An NQR line leaves out the hyperfine field of that order, which would split it.", "The remaining notes are on the crystal's structure and ground state.", "r²SCAN can give a metal moments that are too large, or that the real one lacks, and can choose the wrong order."], "caution": "Some of these results are doubtful; see the notes after them.", "values": {"sites": {"Sc": {"Vzz_1e21_V_per_m2": 0.07, "asymmetry": 0.0, "isotope": "45Sc", "quadrupole_coupling_size_MHz": 0.378, "highest_NQR_line_MHz": 0.081}, "Mn": {"Vzz_1e21_V_per_m2": 3.04, "asymmetry": 0.0, "isotope": "55Mn", "quadrupole_coupling_size_MHz": 24.3, "highest_NQR_line_MHz": 7.28}, "In": {"Vzz_1e21_V_per_m2": -7.16, "asymmetry": 0.0, "Vzz_axis": "along c", "isotope": "115In", "quadrupole_coupling_size_MHz": 134, "highest_NQR_line_MHz": 22.3}}}, "structure": {"cell": {"a": 3.425, "c": 7.129}, "sites": [["Sc", "2g", 0, 0, 0.2303], ["Mn", "1c", 0.5, 0.5, 0], ["In", "1d", 0.5, 0.5, 0.5]], "relaxed_in": "r²SCAN", "starting_structure": "a calculated one from the Alexandria database"}, "ground_state": {"method": "r²SCAN", "program": "dft", "energy_above_hull_meV_per_atom": 35, "magnetic_order": "ferromagnetic", "kind_of_order_is_decided_in_this_method": false}, "notes_on_the_results": {"notes": ["By Löwdin's projections, In's p orbital along the axis of Vzz holds 1.06 electrons, and the two across it 0.83 each on average. These counts move charge from anions to cations, so they compare only between sites with like neighbours, and to about 0.03 electron. In our tests such counts followed large changes of a gradient, but not always those of about 10%.", "At Sc and Mn, a coarser mesh of k-points may change the gradient by up to a quarter, or by 0.04 × 10²¹ V/m² where it is small.", "The remaining notes are on the crystal's structure and ground state.", "The magnetic order is undecided, since the lowest states are too close to rank with confidence."]}, "run_times": {"this_property": ["r²SCAN single point with electric field gradients, 2 runs (4 atoms, spin-polarised): 39 s (11,638 k-points) and 52 s (4,624 k-points) on 16 vCPUs.", "r²SCAN single point (4 atoms, 2,700 k-points, spin-polarised): 1.8 min on 4 vCPUs (Intel Xeon).", "Together these used 31 vCPU-minutes."]}}